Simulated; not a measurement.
{"formula": "Y2Au4Zn5", "space_group": "Fmmm", "property": "Bader charges", "method": {"name": "r²SCAN, with Bader's analysis of the density", "program": "our DFT code", "known_error": "In our tests on over 100 crystals, our DFT code's and VASP's mean charges of an element differed by 0.01 e in the median, and by about 0.3 e at most, in perchlorates, where our DFT code's match a calculation with all the electrons."}, "notes": ["Sites are numbered by element in the order of the structure's list, and are given only where an element's atoms differ by 0.05 e or more.", "A Bader charge is not an oxidation state: in a salt it's usually smaller, and in an alloy it also counts how the atoms share the space.", "Our own script averages the atoms' charges, and gives any maximum of the density on a bond between two like atoms of a non-metal or metalloid to those atoms.", "Electrons between the atoms, as in an electride, count as an atom's unless the density has a maximum there.", "The values leave out spin–orbit coupling."], "values": {"mean_charges_e": {"Y": 1.79, "Au": -1.05, "Zn": 0.12}, "charges_of_unlike_sites_e": {"Zn1": 0.1, "Zn2": 0.02, "Zn3": 0.24}, "mean_basin_volumes_Å3": {"Y": 16.5, "Au": 23.8, "Zn": 15.8}}, "structure": {"cell": {"a": 5.319, "b": 9.046, "c": 17.207}, "sites": [["Y", "8i", 0, 0, 0.375], ["Au", "16m", 0, 0.1607, 0.13], ["Zn", "4a", 0, 0, 0], ["Zn", "8e", 0.25, 0.25, 0], ["Zn", "8f", 0.25, 0.25, 0.25]], "relaxed_in": "r²SCAN", "starting_structure": "a calculated one from the Alexandria database"}, "ground_state": {"method": "r²SCAN", "program": "our DFT code", "energy_above_hull_meV_per_atom": 24, "magnetic_order": "none"}, "run_times": {"this_property": ["Our DFT code, r²SCAN single point with Bader charges (11 atoms, 448 k-points): 51 s on 4 vCPUs (AMD EPYC)."]}}